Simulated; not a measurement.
{"formula": "CdZnS2", "space_group": "Pna2_1", "property": "electronic permittivity and Born charges", "method": {"name": "HSE06 perturbation theory, with the ions held, on the structure from r²SCAN", "program": "dft", "known_error": "In our tests of HSE06 on 19 crystals without moments, the electronic permittivity was typically 2% from the measured one, and at worst 35% too low."}, "notes": ["Those differ slightly, which adds to the error of any difference between the runs, and can by itself fail a check.", "The indices and the reflectance, at normal incidence, hold well below the gap and above the vibrations, and the polarisability is by Clausius and Mossotti's relation. A single permittivity is a mean over directions, and the single index and the reflectance follow from the mean electronic permittivity. The principal indices are listed lowest first, and the birefringence is their spread.", "Tensors have x along a and y in the plane of a and b, and a Born tensor is that of the atom at its site's listed position, with a row for each direction of the field. An element's sites are numbered in the structure's order.", "The structure's stability wasn't tested in HSE06.", "The remaining notes are on the crystal's structure and ground state.", "The gap in r²SCAN is typically 20 to 30% too narrow, by our tests."], "caution": "Some of these results are doubtful; see the notes after them.", "values": {"electronic_permittivity": 5.13, "refractive_index": 2.27, "principal_refractive_indices": [2.253, 2.264, 2.28], "birefringence": 0.027, "reflectance_below_the_gap": 0.15, "electronic_polarisability_Å3_per_formula_unit": 12.3, "electronic_permittivity_tensor": [[5.07, 0, 0], [0, 5.13, 0], [0, 0, 5.2]], "born_charges_e": [{"site": "Cd", "mean": 2.16, "tensor": [[2.1, -0.02, 0.03], [0.04, 2.15, 0.04], [-0.01, -0.03, 2.23]]}, {"site": "Zn", "mean": 2.02, "tensor": [[2.02, 0.02, -0.03], [-0.05, 1.98, -0.04], [0.01, 0.04, 2.07]]}, {"site": "S1", "mean": -2.09, "tensor": [[-1.97, -0.04, -0.02], [-0.05, -2.08, -0.07], [-0.03, -0.07, -2.21]]}, {"site": "S2", "mean": -2.1, "tensor": [[-2.15, 0.05, 0.02], [0.06, -2.05, 0.05], [0.02, 0.04, -2.09]]}]}, "structure": {"cell": {"a": 6.866, "b": 7.988, "c": 6.5}, "sites": [["Cd", "4a", 0.0876, 0.1235, 0], ["Zn", "4a", 0.0781, 0.6261, -0.0003], ["S", "4a", 0.0678, 0.6115, 0.6402], ["S", "4a", 0.097, 0.1386, 0.6083]], "relaxed_in": "r²SCAN", "starting_structure": "a calculated one from the Alexandria database"}, "ground_state": {"method": "r²SCAN", "program": "dft", "energy_above_hull_meV_per_atom": 6, "magnetic_order": "none"}, "notes_on_the_results": {"notes": ["The field's k-mesh was a little too coarse. So HSE06's response is corrected by two thirds of the change that r²SCAN shows from that mesh to a converged one, since HSE06's electronic permittivity changed by about that share in our tests. Uncorrected, the mean electronic permittivity is 5.09."]}, "run_times": {"this_property": ["HSE06 single point (16 atoms, 3×3×3 k-mesh): 40 s on 16 vCPUs (AMD EPYC).", "HSE06 DFPT permittivity and Born charges with their ground state (16 atoms, 3×3×3 k-mesh): 16 min on 32 vCPUs (AMD EPYC).", "r²SCAN DFPT permittivity and Born charges with their ground state (16 atoms, 3×3×3 k-mesh): 92 s on 16 vCPUs (AMD EPYC).", "r²SCAN DFPT permittivity and Born charges with their ground state (16 atoms, 48 k-points, 150-point k-mesh for the density and further k-points of its own for the field's response): 89 s on 16 vCPUs (AMD EPYC).", "Together these used 9.3 vCPU-hours."]}}